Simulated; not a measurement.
{"formula": "C11H16Cl3N5Pd", "space_group": "P-1", "property": "point defect", "of": {"defect": "Cl vacancy", "site": ["Cl", "2i", 0.3294, 0.4635, 0.284]}, "method": {"name": "r²SCAN+rVV10 supercell at one k-point, searched from several starting structures in PBEsol, corrected for its size, and set against HSE06's band edges", "program": "VASP 6.6.1, with our DFT code for the band edges and the permittivity, and pydefect 0.10.1 for the correction", "known_error": "Seven anion vacancies' levels were 0.6 eV from measured ones on average; formation energies were 0.5 eV off for Schottky and Frenkel pairs, nearly all in halides, and a like calculation of neutral oxygen vacancies was 0.8 eV off."}, "notes": ["Charges from +3 to −1 were calculated, in a supercell of 144 atoms whose images lie 11.0 Å apart. There, at one mean-value k-point, away from Γ, VASP relaxed 16 defect structures with PBEsol, and then, with r²SCAN+rVV10, the best at each charge that the defect held. A relaxation stops, often at its first step in the second functional, once it is predicted to gain under 4 meV more in the first or 8 meV in the second, and that gain is counted. One that runs out of steps may have up to 50 meV left. The size correction (after Kumagai and Oba) uses a static permittivity of 3.1 to 4.5 by axis. Of three sites it is on the one that is lowest at a charge of +1, by 0.10 and 0.22 eV in PBEsol. Its other charges were started only there, and on another site its levels may differ.", "Only the nearest neighbours are listed, so longer bonds may be left out. In such a compound of Pd, HSE06's gap may be too wide as well as too narrow, and the levels' depths err with it. The edges' error also passes into the formation energies of charged states, and of those with a shallow or localised carrier.", "The remaining notes are on the crystal's structure and ground state.", "In a crystal of molecules, the gap in r²SCAN+rVV10 was typically 35 to 45% narrower than by G₀W₀ in our tests."], "caution": "Some of these results are doubtful; see the notes after them.", "values": {"host_band_gap_eV": 3.86, "stable_charges": [1, 0, -1], "transition_levels": [{"charges": "+1/0", "above_valence_band_eV": 1.33, "below_conduction_band_eV": 2.54}, {"charges": "0/-1", "above_valence_band_eV": 2.39, "below_conduction_band_eV": 1.48}], "formation_energy_with_fermi_level_at_valence_band_top_eV": {"+1": -0.41, "0": 0.92, "-1": 3.3}, "formation_energy_with_fermi_level_in_mid_gap_eV": 0.92, "growth_for_these_energies": {"chemical_potentials_from_elements_at_0_K_eV": {"Cl": -2.33}, "in_equilibrium_with": ["the phases into which the crystal would decompose, in its place", "elemental C", "elemental Pd", "solid C₃H₆N₆", "solid NH₄Cl from the Materials Project", "solid Pd(NH₃)₄Cl₂·4NH₃"]}, "unpaired_electrons": {"+1": 0, "0": 1, "-1": 0}}, "structure": {"cell": {"a": 8.2, "b": 8.446, "c": 11.504, "alpha": 79.25, "beta": 67.91, "gamma": 82.27}, "sites": [["Pd", "2i", 0.1022, 0.3167, 0.4334], ["C", "2i", 0.0083, 0.2031, 0.9653], ["C", "2i", 0.0507, 0.2225, 0.0675], ["C", "2i", 0.0933, 0.2885, 0.8464], ["C", "2i", 0.1764, 0.3273, 0.0528], ["C", "2i", 0.2137, 0.5765, 0.6358], ["C", "2i", 0.2132, 0.4005, 0.8312], ["C", "2i", 0.2547, 0.4183, 0.9352], ["C", "2i", 0.2668, 0.7812, 0.444], ["C", "2i", 0.3538, 0.8976, 0.1489], ["C", "2i", 0.378, 0.9776, 0.2492], ["C", "2i", 0.461, 0.9243, 0.8058], ["N", "2i", 0.0506, 0.5617, 0.6541], ["N", "2i", 0.1038, 0.803, 0.4496], ["N", "2i", 0.2973, 0.4944, 0.7135], ["N", "2i", 0.3174, 0.6767, 0.5346], ["N", "2i", 0.4004, 0.8562, 0.3515], ["H", "2i", -0.0138, 0.4863, 0.733], ["H", "2i", 0.088, 0.8803, 0.0228], ["H", "2i", 0.0835, 0.8863, 0.3799], ["H", "2i", 0.0711, 0.2626, 0.765], ["H", "2i", 0.2119, 0.3395, 0.1323], ["H", "2i", 0.2454, 0.8181, 0.1894], ["H", "2i", 0.2618, 0.0589, 0.2904], ["H", "2i", 0.3496, 0.5035, 0.9235], ["H", "2i", 0.3284, 0.9898, 0.0765], ["H", "2i", 0.3421, 1.0026, 0.8446], ["H", "2i", 0.4186, 0.5292, 0.7009], ["H", "2i", 0.4427, 0.6861, 0.5293], ["H", "2i", 0.4471, 0.8668, 0.733], ["H", "2i", 0.4737, 0.8241, 0.1039], ["H", "2i", 0.4732, 0.8301, 0.8817], ["H", "2i", 0.4835, 0.151, 0.6345], ["Cl", "2i", 0.0538, 0.889, 0.7851], ["Cl", "2i", 0.2847, 0.1676, 0.5342], ["Cl", "2i", 0.3294, 0.4635, 0.284]], "relaxed_in": "r²SCAN+rVV10", "starting_structure": "a measured one from the Crystallography Open Database"}, "ground_state": {"method": "r²SCAN+rVV10", "program": "our DFT code", "energy_above_hull_meV_per_atom": 199, "magnetic_order": "none"}, "notes_on_the_results": {"notes": ["Aligned by the mean electrostatic potential, HSE06's valence-band top lies 0.69 eV below r²SCAN+rVV10's, and its conduction-band bottom 0.66 eV above r²SCAN+rVV10's, whose gap is 2.51 eV with the supercell's settings. Unless it is said below, a deep level stays put while those edges move, so its depth changes by that edge's shift.", "At a charge of +1, its nearest H (at first 2.15 Å away) moves about 0.05 Å inwards, and its nearest Pd (at first 2.32 Å away) moves about 0.2 Å outwards. At a charge of 0, with one unpaired electron and 77% of the atoms' spin on one Pd, its nearest H (at first 2.15 Å away) moves by under 0.05 Å on average, and its nearest Pd (at first 2.32 Å away) moves about 0.15 Å inwards. At a charge of −1, one H atom nearby moves 2.5 Å, into the empty site, and then has 1 Pd at 1.56 Å.", "By these energies the crystal can't form from Cl₂, H₂ and N₂ at 1000 K and 1 bar (−1.20 eV for Cl, −0.71 eV for H and −1.03 eV for N), so, of the growths that its competing phases allow, the one that needs the least of those gases is taken, whether or not it is the best. These energies put the crystal 199 meV per atom above its competing phases of other formulas, so it is taken as level with them, which narrows the chemical potentials' range or fixes them.", "At a charge of −1 the defect can capture a hole from the valence-band top, which frees 2.39 eV. Its luminescence isn't settled, since with the atoms held the charge of 0 didn't stay on the defect, so these numbers are only for information. The atoms then rearrange, by 4.5 amu^½ Å in mass-weighted distance, and give 1.01 eV to phonons, so the emission peaks at 1.37 eV. Of that relaxation, 0.08 eV is the correction for the cell's size, mostly for the ions' polarisation beyond it. The motion and its forces are only those within the cell. An atom moves by 1.5 Å or more, so that distance is too long if a like site lies nearer. By the forces that set off that motion, the phonons' mean energy is 34 meV, and so the Huang–Rhys factor is 30. That makes the band 0.44 eV wide at half its height in the cold, and 0.58 eV at 300 K. The two states' parabolas cross 0.46 eV up, which is the classical barrier to capture without light. Any error in HSE06's gap passes into these energies.", "With the Fermi level less than 0.41 eV above the valence-band top, or less than 0.56 eV below the conduction-band bottom, its energy is below zero, so it would form until it had pushed the Fermi level back. No growth is in equilibrium with so unstable a crystal. Its own atoms' chemical potentials are on average 0.20 eV higher than those that are used, and one element's may be many times that, which would shift the formation energies, but not the levels.", "The remaining notes are on the crystal's structure and ground state.", "Its volume ends 7% smaller than in the measured structure from which it began. The calculation leaves out thermal and zero-point expansion."]}, "run_times": {"this_property": ["Our DFT code, r²SCAN single point, 2 runs (72 atoms): 17 s (18 k-points) and 48 s (72 k-points) on 16 vCPUs (Intel Xeon).", "Our DFT code, r²SCAN single point with band energies, 4 runs (72 atoms): from 16 s (36 k-points, bands at 4 k-points) to 73 s (18 k-points, bands at 60 k-points) on 16 vCPUs, summing to 3.2 min.", "Our DFT code, HSE06 single point with band energies (72 atoms, 12 k-points, bands at 3 k-points): 5.2 min on 32 vCPUs (Intel Xeon).", "Our DFT code, r²SCAN DFPT Γ-point phonons, permittivity and Born charges with their ground state (72 atoms, 24 k-points, further k-points of its own for the field's response): 7.3 min on 16 vCPUs (Intel Xeon).", "pydefect, finite-size charge corrections, 16 runs: 2 to 3 s each on 4 vCPUs, summing to 34 s.", "Its runs, timed or not, include those on the perfect crystal, and any on an element, but not those behind its hull of competing phases."]}}